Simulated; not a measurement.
{"formula": "VCrRu", "space_group": "Amm2", "property": "magnetic ordering temperature, exchange couplings and magnons", "method": {"name": "r²SCAN linear response, with a classical Monte Carlo", "program": "The DFT code and UppASD 6.0.2"}, "notes": ["The spins are turned slightly, with all the electrons free to relax, and the energy is mapped on E = −Σ J e·e over pairs of unit vectors, so a positive J favours parallel spins.", "The Curie–Weiss temperature is much rougher than an ordering temperature, and can have the wrong sign where couplings compete.", "A coupling's neighbours are the number of such pairs that an atom of its first site has, on average.", "An element's sites are numbered as they come in the structure.", "The remaining notes are on the crystal's structure and ground state.", "r²SCAN puts the magnetic metals Cr, Fe and Co too low in energy beside many of their compounds, so one that has been made can seem unstable, most of all where that element is among its competing phases.", "r²SCAN can give a metal moments that are too large, or that the real one lacks, and can choose the wrong order."], "structure": {"cell": {"a": 2.959, "b": 4.218, "c": 12.681}, "sites": [["V", "2a", 0, 0, 0], ["V", "2a", 0, 0, 0.3339], ["Cr", "2a", 0, 0, 0.6564], ["Cr", "2b", 0.5, 0, 0.4992], ["Ru", "2b", 0.5, 0, 0.1722], ["Ru", "2b", 0.5, 0, 0.8354]], "relaxed_in": "r²SCAN", "starting_structure": "a calculated one from the Alexandria database"}, "values": {"curie_temperature_K": 1170, "mean_field_temperature_K": 1970, "curie_weiss_temperature_K": -1680, "model_keeps_the_order": true, "magnon_bandwidth_meV": 919, "spin_wave_stiffness_meV_Å2": 1900, "exchange_stiffness_pJ_per_m": 20, "mean_spins_with_what_they_induce_μB": {"V1": 0.92, "V2": 0.42, "Cr1": 2.48, "Cr2": 1.71}, "chief_couplings": [{"pair": "Cr1–Cr2", "distance_Å": 2.48, "neighbours": 2, "spins": "opposed", "J_meV": -146.0}, {"pair": "V2–Cr2", "distance_Å": 2.57, "neighbours": 2, "spins": "opposed", "J_meV": -63.4}, {"pair": "V1–Cr2", "distance_Å": 2.58, "neighbours": 4, "spins": "opposed", "J_meV": -96.2}, {"pair": "V1–Cr1", "distance_Å": 2.89, "neighbours": 2, "spins": "parallel", "J_meV": 12.5}, {"pair": "V1–V1", "distance_Å": 2.96, "neighbours": 2, "spins": "parallel", "J_meV": 2.6}, {"pair": "V2–V2", "distance_Å": 2.96, "neighbours": 2, "spins": "parallel", "J_meV": -0.03}, {"pair": "Cr1–Cr1", "distance_Å": 2.96, "neighbours": 2, "spins": "parallel", "J_meV": 32.9}, {"pair": "Cr1–Cr1", "distance_Å": 4.22, "neighbours": 2, "spins": "parallel", "J_meV": -21.0}, {"pair": "Cr2–Cr2", "distance_Å": 2.96, "neighbours": 2, "spins": "parallel", "J_meV": -24.2}, {"pair": "V2–Cr1", "distance_Å": 4.27, "neighbours": 4, "spins": "parallel", "J_meV": -5.3}]}, "ground_state": {"method": "r²SCAN", "program": "dft", "energy_above_hull_meV_per_atom": 57, "magnetic_order": "ferrimagnetic"}, "notes_on_the_results": {"notes": ["In this calculation it is a metal. The moments on Ru1 (0.16 μB) and Ru2 (0.23 μB) count as induced, and not as spins. Induced moments are by Hirshfeld's partitioning.", "All of one atom's couplings add up to: V1 +405, V2 +152, Cr1 +364, Cr2 +796 meV. In such a sum each counts as positive where it favours this order. The model fades them out between 12 and 24 Å, and each sum is of the faded ones, though the chief couplings are given whole. In the model, parallel spins lie 443 meV per spin above this order, with the structure held.", "In the model this order is stable against every small turn, so no spiral, canting or other order lies lower.", "Pairs with the small moments of V1 and V2 carry 59% of the couplings. Such moments change their size as they turn, which the model leaves out, so the temperatures are rough. In a ferrimagnet the Curie–Weiss temperature describes only the susceptibility far above the transition, and says little about the transition itself.", "The magnons are from linear spin-wave theory without anisotropy. Their stiffness is the geometric mean of three principal values that run from 1200 to 2500 meV Å². The higher magnons would be broadened by the electrons' spin flips.", "The response is on a k-mesh of 1,120 points, with a smearing of 0.1 eV.", "A metal's distant couplings converge slowly. In our test on 142 metals of up to 16 atoms, by the force theorem, a k-mesh 1.5 times as fine, with the couplings faded out by 36 Å, changed the mean-field temperature by a median 1%. It changed those stiffnesses and magnon speeds that we would give as values by a median 3%, and one in ten by over 14%, and it reversed the order's stability against small turns in 9 of the metals."]}, "run_times": {"this_property": ["r²SCAN single point (6 atoms, 243 k-points, spin-polarised, light settings): 11 s on 4 vCPUs (Intel Xeon).", "r²SCAN single point with exchange couplings (6 atoms, 1,120 k-points, spin-polarised): 6.3 min on 8 vCPUs (Intel Xeon).", "UppASD, classical Heisenberg Monte Carlo temperature scan with the model's ground state and spin waves (4 spins and 5,812 couplings per cell, supercells of some thousands of spins): 10 min on 4 vCPUs (AMD EPYC).", "Together these used 91 vCPU-minutes."]}}